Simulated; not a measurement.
{"title": "Oxidant's insertion, on α-cristobalite SiO₂(101) with 4.9 single silanols per nm²: first AlMe₃ monomer binds at O–H and loses Me as CH₄; and in this step O₃ enters a C–H bond of the grafted group's Me", "sort": "oxidant's insertion", "process": "Steps of this sort occur in a co-reactant's half-cycle of atomic layer deposition. These molecules and this surface are one of many combinations that were calculated for comparison, and need not be a working process.", "equation": "O–AlMe₂* + O₃ → O–AlMe(CH₂–OOOH)*", "notation": "A star marks what is bound to the surface. The atoms before a grafted atom count the surface's hydrogens that its ligands have taken, and it may be bonded to more. Me is methyl.", "surface": "α-cristobalite SiO₂(101) with 4.9 single silanols per nm², carrying the product of O–H* + AlMe₃ → O–AlMe₂* + CH₄. Its Al atom is bonded to one O and one OH of the face's own", "molecules": ["AlMe₃, trimethylaluminium (TMA)", "O₃, ozone"], "series": [{"series": "on several surfaces: first AlMe₃ monomer binds at X–H and loses Me as CH₄; and in this step O₃ enters a C–H bond of the grafted group's Me", "what_changes": "the surface", "here": "α-cristobalite SiO₂(101) with 4.9 single silanols per nm²"}, {"series": "on α-cristobalite SiO₂(101) with 4.9 single silanols per nm²: first MMe₃ binds at O–H and loses Me as CH₄; and in this step O₃ enters a C–H bond of the grafted group's Me", "what_changes": "the central atom M", "here": "Al"}, {"series": "on α-cristobalite SiO₂(101) with 4.9 single silanols per nm²: first AlL₃ binds at O–H and loses L as HL; and in this step O₃ enters a C–H bond of the grafted group's L", "what_changes": "the ligand L", "here": "Me"}, {"series": "on α-cristobalite SiO₂(101) with 4.9 single silanols per nm²: first a precursor of Al binds at O–H and loses Me as CH₄; and in this step O₃ enters a C–H bond of the grafted group's Me", "what_changes": "the rest of the precursor", "here": "AlMe₃ monomer"}], "method": {"slab": "The slab was cut from the bulk crystal, with two sheets of tetrahedra. Its lowest layers are held at the bulk's places, and their cut bonds are capped with H. Its top was annealed with the learned potential PET-MAD-S 1.6, and r²SCAN+rVV10 then chose among several forms. The cell has r²SCAN+rVV10's own lattice constants. For this record DFT relaxed all but the 40 held atoms of the slab's 120 (AlSi₃₂C₂H₂₁O₆₄), in a periodic cell of 12.86 by 12.86 Å at 99° (1.63 nm²) that is 25 Å high.", "dft": "Plane-wave PAW DFT in our DFT code, with a cutoff of 540 eV (around which the plane waves fade out), the Γ point alone, Gaussian smearing of 0.01 eV and a dipole correction. Each gas is one molecule in a box, at the same cutoff. Structures were converged on r²SCAN+rVV10's own forces, to 0.03 eV/Å unless a doubt says otherwise, by our optimiser, in which a learned potential only chooses the next point. Each energy is then a single point with a search for lower electronic states, magnetic ones included. The values in HSE06-D3(BJ), rev-vdW-DF2 and RPBE are such single points on r²SCAN+rVV10's structures, and not those methods' own minima or saddles. RPBE has no dispersion term, so can put a state that dispersion binds, as it does a large adsorbed molecule, far too high.", "search": "Paths were searched with the potential PET-MAD (PET-MAD-S 1.6, learned from r²SCAN without spin), with D3(BJ) added. From 6 choices of reacting atoms it relaxed 224 poses with the bonds half made, tried to climb from 32 of them to saddles, and drove the bonds from 20 other starts, and found 3 paths, repeats included. A second learned potential made 171 further searches for saddles and relaxed 200 poses of the adsorbed gas. 5 of the lowest paths were then tried in DFT. The record gives one that runs downhill from the gas if there is one, and otherwise the lowest, preferring those without side reactions. Each saddle has a negative curvature in DFT, and was followed down on both sides. A lower path, or another reaction altogether, may exist. Any barrier between the gas and the path's start wasn't searched for in DFT.", "zero_point_terms": "They are harmonic, from the vibrations of 8 atoms at and around the reacting bonds, with all the others held. Each is for r²SCAN+rVV10's own states, and needn't suit a method whose value is between others."}, "known_errors": ["This sort of step hasn't been checked against measurements. Where 17 of our saddles' energies from the gas were set against experiments, mostly for small molecules on silicon and metals, r²SCAN+rVV10 was off by 0.38 eV on average (70% of their mean size), and too low in 16. On the same structures the error was 0.30 eV (55%) in rev-vdW-DF2, 0.28 eV (51%) in RPBE.", "In 97 random steps of this kind, searched with one potential, a second search with twice the tries found a path more than 0.1 eV lower, or one with no barrier, in 16, where barriers averaged 0.9 eV. Three slower ones hadn't ended, and neither search can find a mechanism that wasn't among its routes.", "On our structures, mostly of non-metals, VASP's single points repeated 133 of r²SCAN+rVV10's barriers to 0.008 eV on average (1% of their mean size), and 159 reaction energies to 0.012 eV (1%). A finer k-mesh moved such values by under 0.01 eV on average (under 1%), and by 0.17 eV at most.", "Energies are electronic ones, extrapolated to no smearing, with no zero-point, thermal or entropy terms and no spin–orbit coupling. They hold for this slab and coverage, and the slab's size wasn't varied for this case."], "doubts": ["Ozone is partly a diradical, which one determinant describes poorly, so its barriers are less sure than the others'.", "Some of these results are doubtful; see the notes after them."], "reacting_bonds": {"site_and_mechanism": "at a CH₃ bonded to one Al", "bonds_to_form": ["C117–O121", "H119–O123"], "bonds_to_break": ["C117–H119"]}, "outcome": "Two saddles were found on the path.", "values": [{"quantity": "barrier", "definition": "The energy of saddle 2 less that of the path's start. It's the path's largest rise from a minimum to a later saddle.", "eV": {"r²SCAN+rVV10": 0.5, "HSE06-D3(BJ)": 0.54, "rev-vdW-DF2": 0.78, "RPBE": 0.91}, "agreement": "The slab's 3 methods with dispersion span 0.28 eV, or 56% of r²SCAN+rVV10's value.", "zero_point_term_to_add_eV": {"r²SCAN+rVV10": -0.03}}, {"quantity": "saddle's energy from the gas", "definition": "The energy of saddle 2 less that of the reactants apart. It's negative where the saddle lies below the gas's level.", "eV": {"r²SCAN+rVV10": 0.04, "HSE06-D3(BJ)": 0.29, "rev-vdW-DF2": 0.35, "RPBE": 0.87}, "agreement": "The slab's 3 methods with dispersion agree on the sign, and span 0.31 eV. RPBE, without dispersion, has the same sign as r²SCAN+rVV10.", "zero_point_term_to_add_eV": {"r²SCAN+rVV10": 0.0}}, {"quantity": "reverse barrier", "definition": "The energy of saddle 2 less that of the path's end. It's the largest such rise on the way back from the path's end.", "eV": {"r²SCAN+rVV10": 1.96, "HSE06-D3(BJ)": 2.21, "rev-vdW-DF2": 2.03, "RPBE": 1.81}, "agreement": "The slab's 3 methods with dispersion span 0.25 eV, or 13% of r²SCAN+rVV10's value.", "zero_point_term_to_add_eV": {"r²SCAN+rVV10": -0.16}}, {"quantity": "adsorption energy", "definition": "The energy of the path's start less that of the reactants apart. It's negative where the gas binds, before it reacts. Only places near the reacting sites were searched.", "eV": {"r²SCAN+rVV10": -0.46, "HSE06-D3(BJ)": -0.24, "rev-vdW-DF2": -0.43, "RPBE": -0.03}, "agreement": "The slab's 3 methods with dispersion agree on the sign, and span 0.22 eV, or 48% of r²SCAN+rVV10's value.", "zero_point_term_to_add_eV": {"r²SCAN+rVV10": 0.03}}, {"quantity": "reaction energy", "definition": "The energy of the path's end less that of the reactants apart. It's negative where the step releases energy. The product is the minimum in which this path ends, and may not be the lowest.", "eV": {"r²SCAN+rVV10": -1.93, "HSE06-D3(BJ)": -1.92, "rev-vdW-DF2": -1.68, "RPBE": -0.94}, "agreement": "The slab's 3 methods with dispersion agree on the sign, and span 0.25 eV, or 13% of r²SCAN+rVV10's value. RPBE, without dispersion, has the same sign as r²SCAN+rVV10.", "zero_point_term_to_add_eV": {"r²SCAN+rVV10": 0.16}}, {"quantity": "reaction energy to the lowest product found", "definition": "The same equation's energy, to the lowest product of a separate search over sites and conformers, which a learned potential proposed and DFT relaxed. No path to that product was calculated. This case's series take this value. Its route or site, before it relaxed: at a CH₃ bonded to one Al. In it C117 is bonded to H118, H119, O121 and Al112; H120 is bonded to O123; O121 is bonded to C117 and O122; O123 is bonded to H120 and O122.", "eV": {"r²SCAN+rVV10": -2.38, "HSE06-D3(BJ)": -2.34, "rev-vdW-DF2": -2.19, "RPBE": -1.56}, "agreement": "The slab's 3 methods with dispersion agree on the sign, and span 0.19 eV, or 8% of r²SCAN+rVV10's value. RPBE, without dispersion, has the same sign as r²SCAN+rVV10."}], "rate_constants": {"about": "log₁₀ of rates in s⁻¹ over one saddle at one site, by harmonic transition-state theory. Each takes its method's energies, and r²SCAN+rVV10's quantum vibrations of the atoms that the zero-point terms cover, with those under 50 cm⁻¹ raised to that. The spread is that of the methods with dispersion. It isn't the whole error, since tunnelling, other paths, anharmonic motion and the other atoms' entropy are left out. None is given where a barrier is too low for the theory, or from a molecule that the method binds by under 3kT. They haven't been checked against measurements, and aren't rates of growth or etching.", "tables": [{"of": "From the gas over saddle 2. It's for a free site and an ideal gas at 1 Torr, and holds while adsorbed molecules mostly desorb again. None is given where they would mostly fill the site.", "rates": [{"celsius": 100, "log10_per_second": {"r²SCAN+rVV10": 0.9, "HSE06-D3(BJ)": -2.6, "rev-vdW-DF2": -3.4, "RPBE": -10.4}, "spread_in_decades": 4.3}, {"celsius": 200, "log10_per_second": {"r²SCAN+rVV10": 1.1, "HSE06-D3(BJ)": -1.6, "rev-vdW-DF2": -2.2, "RPBE": -7.8}, "spread_in_decades": 3.3}, {"celsius": 300, "log10_per_second": {"r²SCAN+rVV10": 1.3, "HSE06-D3(BJ)": -1.0, "rev-vdW-DF2": -1.5, "RPBE": -6.1}, "spread_in_decades": 2.8}, {"celsius": 400, "log10_per_second": {"r²SCAN+rVV10": 1.5, "HSE06-D3(BJ)": -0.5, "rev-vdW-DF2": -0.9, "RPBE": -4.8}, "spread_in_decades": 2.4}]}, {"of": "From the path's start over saddle 2. The molecule can desorb instead, so this doesn't rank gases by how readily they react.", "rates": [{"celsius": 100, "log10_per_second": {"r²SCAN+rVV10": 5.6, "HSE06-D3(BJ)": 5.1, "rev-vdW-DF2": 1.7, "RPBE": null}, "spread_in_decades": 3.9}, {"celsius": 200, "log10_per_second": {"r²SCAN+rVV10": 6.9, "HSE06-D3(BJ)": 6.5, "rev-vdW-DF2": 3.9, "RPBE": null}, "spread_in_decades": 3.0}, {"celsius": 300, "log10_per_second": {"r²SCAN+rVV10": 7.8, "HSE06-D3(BJ)": 7.5, "rev-vdW-DF2": 5.3, "RPBE": null}, "spread_in_decades": 2.5}, {"celsius": 400, "log10_per_second": {"r²SCAN+rVV10": 8.5, "HSE06-D3(BJ)": 8.2, "rev-vdW-DF2": 6.3, "RPBE": null}, "spread_in_decades": 2.2}]}, {"of": "Backwards from the path's end over saddle 2.", "rates": [{"celsius": 100, "log10_per_second": {"r²SCAN+rVV10": -11.0, "HSE06-D3(BJ)": -14.4, "rev-vdW-DF2": -11.9, "RPBE": -9.1}, "spread_in_decades": 3.4}, {"celsius": 200, "log10_per_second": {"r²SCAN+rVV10": -5.7, "HSE06-D3(BJ)": -8.4, "rev-vdW-DF2": -6.4, "RPBE": -4.2}, "spread_in_decades": 2.7}, {"celsius": 300, "log10_per_second": {"r²SCAN+rVV10": -2.2, "HSE06-D3(BJ)": -4.4, "rev-vdW-DF2": -2.8, "RPBE": -1.0}, "spread_in_decades": 2.2}, {"celsius": 400, "log10_per_second": {"r²SCAN+rVV10": 0.2, "HSE06-D3(BJ)": -1.7, "rev-vdW-DF2": -0.3, "RPBE": 1.3}, "spread_in_decades": 1.9}]}]}, "states": {"about": "All of these are r²SCAN+rVV10's, unless a key names another method. An atom's number is its place in the cell, and a bonded neighbour is any atom within about 1.3 times the sum of the covalent radii, which at a saddle can be a mere contact. Energies count from the surface before the step, with any arriving gas far away. An imaginary wavenumber is from DFT's curvature along a direction that the optimiser's model gave, so its size is a lower limit. Stiff vibrations are the harmonic ones above 1300 cm⁻¹, of the atoms around the reacting bonds alone. Atoms' moments are Hirshfeld's. A slab's gap and edges are those of the whole thin slab at its k-points, surface states and underside included, so they aren't the material's own. Where a molecule has no bound empty level, its LUMO is a state of its box. The dipole is the whole cell's, and is positive where its positive end is on top.", "in_order": [{"state": "the surface before the step", "is": "a minimum", "lengths_Å": {"C117–H119": 1.1}, "stiff_vibrations_per_cm": [1459, 1464, 2990, 3060, 3072], "bonded_neighbours_Å": {"C117": "H118 1.09, H120 1.10, H119 1.10, Al112 1.96", "H119": "C117 1.10"}, "bader_charges_e": {"C117": -0.71, "H119": -0.03}, "gap_eV": {"r²SCAN+rVV10": 5.1, "HSE06-D3(BJ)": 5.94}, "band_edges_from_the_vacuum_eV": {"r²SCAN+rVV10": {"highest_filled": -6.66, "lowest_empty": -1.56}, "HSE06-D3(BJ)": {"highest_filled": -7.3, "lowest_empty": -1.36}}, "dipole_e_Å": -0.07}, {"state": "the arriving gas", "is": "a molecule of O₃", "bonded_neighbours_Å": {"O121": "O122 1.27", "O123": "O122 1.27"}, "bader_charges_e": {"O121": -0.1, "O123": -0.1}, "moments_muB": {"molecule": 0.0, "O121": 0.34, "O123": -0.34}, "homo_lumo_gap_eV": {"r²SCAN+rVV10": 2.37, "HSE06-D3(BJ)": 4.42}}, {"state": "the path's start", "is": "a minimum", "energy_eV": -0.46, "lengths_Å": {"C117–O121": 2.91, "H119–O123": 2.92, "C117–H119": 1.1}, "stiff_vibrations_per_cm": [1420, 1449, 2993, 3086, 3108], "bonded_neighbours_Å": {"C117": "H118 1.09, H120 1.09, H119 1.10, Al112 1.98", "H119": "C117 1.10", "O121": "O122 1.28", "O123": "O122 1.27"}, "bader_charges_e": {"C117": -0.67, "H119": 0.0, "O121": -0.2, "O123": -0.15, "sum over the atoms from the gas": -0.14}, "moments_muB": {"cell": 0.0, "O123": -0.23, "O121": 0.18}, "gap_eV": {"r²SCAN+rVV10": 0.76, "HSE06-D3(BJ)": 1.72}, "dipole_e_Å": 0.02}, {"state": "saddle 1", "is": "a saddle", "energy_eV": 0.02, "lengths_Å": {"C117–O121": 3.27, "H119–O123": 1.17, "C117–H119": 1.38}, "angles_deg": {"H119–C117–O121": 45, "C117–H119–O123": 170}, "imaginary_wavenumber_per_cm": 855, "stiff_vibrations_per_cm": [1340, 1420, 3062, 3133], "bonded_neighbours_Å": {"C117": "H118 1.09, H120 1.09, H119 1.38, Al112 1.98", "H119": "O123 1.17, C117 1.38", "O121": "O122 1.29", "O123": "H119 1.17, O122 1.40"}, "bader_charges_e": {"C117": -0.76, "H119": 0.41, "O121": -0.24, "O123": -0.4, "sum over the atoms from the gas": -0.53}, "moments_muB": {"cell": 0.0, "C117": -0.47, "O121": 0.46, "O122": 0.33, "O123": -0.15}, "gap_eV": {"r²SCAN+rVV10": 2.02, "HSE06-D3(BJ)": 3.18}, "dipole_e_Å": 0.03}, {"state": "intermediate 1", "is": "a minimum", "energy_eV": -0.03, "lengths_Å": {"C117–O121": 3.28, "H119–O123": 1.03, "C117–H119": 1.7}}, {"state": "saddle 2", "is": "a saddle", "energy_eV": 0.04, "lengths_Å": {"C117–O121": 2.68, "H119–O123": 1.0, "C117–H119": 1.99}, "angles_deg": {"H119–C117–O121": 55, "C117–H119–O123": 152}, "imaginary_wavenumber_per_cm": 123, "stiff_vibrations_per_cm": [1384, 1417, 3076, 3149, 3177], "bonded_neighbours_Å": {"C117": "H120 1.09, H118 1.09, Al112 1.97", "H119": "O123 1.00", "O121": "O122 1.28", "O123": "H119 1.00, O122 1.47"}, "bader_charges_e": {"C117": -0.75, "H119": 0.56, "O121": -0.23, "O123": -0.56, "sum over the atoms from the gas": -0.69}, "moments_muB": {"cell": 0.0, "C117": -0.6, "O121": 0.46, "O122": 0.33}, "gap_eV": {"r²SCAN+rVV10": 1.54, "HSE06-D3(BJ)": 2.53}, "dipole_e_Å": -0.03}, {"state": "the path's end", "is": "a minimum", "energy_eV": -1.93, "lengths_Å": {"C117–O121": 1.46, "H119–O123": 0.98, "C117–H119": 2.79}, "stiff_vibrations_per_cm": [1410, 1423, 2984, 3030, 3601], "bonded_neighbours_Å": {"C117": "H118 1.10, H120 1.10, O121 1.46, Al112 2.00", "H119": "O123 0.98", "O121": "O122 1.43, C117 1.46", "O123": "H119 0.98, O122 1.43"}, "bader_charges_e": {"C117": -0.21, "H119": 0.58, "O121": -0.56, "O123": -0.58, "sum over the atoms from the gas": -1.19}, "gap_eV": {"r²SCAN+rVV10": 4.78, "HSE06-D3(BJ)": 5.75}, "dipole_e_Å": -0.11}]}, "structures": {"about": "Positions in Å of the reacting groups and the atoms that hold them, with the vacuum along +z. The slab is periodic in its plane, so two bonded atoms may be printed a cell apart. The minima and saddles are r²SCAN+rVV10's.", "the path's start": "Al112 2.90 11.34 15.01; C117 3.07 9.62 15.97; H118 2.40 9.54 16.83; H119 2.82 8.83 15.25; H120 4.10 9.48 16.34; O121 4.40 7.03 16.18; O122 3.54 6.11 15.97; O123 3.13 5.97 14.78", "saddle 1": "Al112 2.96 11.51 14.99; C117 3.18 10.08 16.35; H118 2.53 10.05 17.22; H119 2.62 9.10 15.57; H120 4.17 9.71 16.63; O121 3.87 6.94 15.76; O122 2.58 7.06 15.80; O123 2.13 8.16 15.07", "saddle 2": "Al112 3.00 11.55 15.02; C117 3.32 10.22 16.44; H118 2.61 9.88 17.19; H119 2.28 8.99 15.28; H120 4.33 10.07 16.82; O121 3.84 7.62 16.10; O122 2.60 7.30 16.07; O123 1.90 8.09 15.05", "the path's end": "Al112 3.03 11.44 15.05; C117 3.59 10.13 16.46; H118 3.05 10.24 17.41; H119 1.53 9.09 14.91; H120 4.62 10.44 16.69; O121 3.76 8.70 16.24; O122 2.46 8.10 16.23; O123 1.93 8.20 14.91"}, "notes_on_the_results": {"doubts": ["Another proposed path, which might be lower, came to nothing in DFT. The path has a hump, at which no saddle was found."]}, "run_times": ["search for the lowest product with the learned potential PET-MAD and D3(BJ), 2 runs (123 to 125 atoms): 386 to 663 s each on 16 vCPUs (AMD EPYC, Intel Xeon).", "first guesses at the step's saddles with the learned potential PET-MAD and D3(BJ), 2 runs (123 to 125 atoms): 346 to 370 s each on 16 vCPUs (AMD EPYC).", "relaxations with a learned potential, and not DFT, 3 runs (120 to 123 atoms): 39 to 54 s each on one shared H100.", "checks of the proposed structures with the learned potential PET-MAD and D3(BJ), 3 runs (123 to 125 atoms): 29 to 371 s each on 8 vCPUs (AMD EPYC, Intel Xeon).", "r²SCAN+rVV10 relaxation in our DFT code, with the learned potential PET-MAD choosing the steps, 14 runs (112 to 123 atoms): 32 to 691 s each on 16 vCPUs (AMD EPYC, AMD EPYC 9755, Intel Xeon).", "r²SCAN+rVV10 single point in our DFT code, with a search for lower electronic states, 19 runs (112 to 123 atoms): 43 to 487 s each on 16 vCPUs (AMD EPYC, AMD EPYC 9755, AMD EPYC 9R45, Intel Xeon).", "r²SCAN+rVV10 relaxation of a molecule in our DFT code, with the learned potential PET-MAD choosing the steps, 3 runs (3 to 13 atoms): 18 to 55 s each on 8 vCPUs (AMD EPYC).", "r²SCAN+rVV10 single point of a molecule in our DFT code, with a search for lower electronic states, 3 runs (3 to 13 atoms): 31 to 55 s each on 8 vCPUs (AMD EPYC).", "search for the step's paths with the learned potential PET-MAD and D3(BJ) (123 atoms): 4,588 s on 16 vCPUs (AMD EPYC).", "searches for saddles and their ends with a learned potential, and not DFT, 3 runs (123 atoms): 49 to 665 s each on one shared H100.", "turning groups about their bonds, with no energies: 2 s on 4 vCPUs (AMD EPYC).", "r²SCAN+rVV10 search for saddles and their ends in our DFT code, with the learned potential PET-MAD choosing the steps (123 atoms): 22,017 s on 16 vCPUs (Intel Xeon).", "rev-vdW-DF2 single point in our DFT code, with a search for lower electronic states, 2 runs (120 to 123 atoms): 40 to 91 s each on 16 vCPUs (AMD EPYC, Intel Xeon).", "RPBE single point in our DFT code, with a search for lower electronic states, 2 runs (120 to 123 atoms): 26 to 31 s each on 16 vCPUs (AMD EPYC).", "HSE06-D3(BJ) single point in our DFT code, with a search for lower electronic states (123 atoms): 14 s on one H100.", "ωB97M-V single point in our DFT code, with a search for lower electronic states (123 atoms): 39 s on one H100.", "rev-vdW-DF2 single point of a molecule in our DFT code, with a search for lower electronic states (3 atoms): 19 s on 8 vCPUs (AMD EPYC).", "RPBE single point of a molecule in our DFT code, with a search for lower electronic states (3 atoms): 10 s on 8 vCPUs (AMD EPYC).", "HSE06-D3(BJ) single point of a molecule in our DFT code, with a search for lower electronic states (3 atoms): 12 s on 8 vCPUs (AMD EPYC).", "HSE06-D3(BJ) single point in our DFT code, with a search for lower electronic states (120 atoms): 15 s on one H200.", "rev-vdW-DF2 single points on 4 structures in our DFT code, with a search for lower electronic states (123 atoms): 284 s on 16 vCPUs (AMD EPYC).", "RPBE single points on 4 structures in our DFT code, with a search for lower electronic states (123 atoms): 180 s on 16 vCPUs (AMD EPYC).", "HSE06-D3(BJ) single points on 4 structures in our DFT code, with a search for lower electronic states (123 atoms): 82 s on one H100.", "r²SCAN+rVV10 force constants by finite differences in our DFT code, 5 runs (120 to 123 atoms): 225 to 2,940 s each on 16 vCPUs (AMD EPYC, Intel Xeon).", "r²SCAN+rVV10 force constants by finite differences in our DFT code (3 atoms): 103 s on 8 vCPUs (AMD EPYC)."]}